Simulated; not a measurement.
{"formula": "C38H36", "space_group": "P-1", "property": "refractive index and optical absorption", "method": {"name": "r²SCAN+rVV10 by independent particles, moved to HSE06's gap, without excitons, local fields, phonons or spin–orbit coupling", "program": "dft", "known_error": "In our tests on three crystals of molecules or rare-gas atoms the refractive index was 6 to 9% too high, partly because their relaxed cells are denser than the measured ones."}, "notes": ["Local fields, which are strong in a molecule or a molecular ion, would lower the index most along its bonds, and can halve the birefringence.", "The onsets rest on HSE06's gap, which is too narrow in such crystals, and leave out excitons, which lower a real edge and so take back much of that error, or reverse it. In our two tests, that gap lay 0.3 and 0.4 eV above the measured edge of absorption.", "Coordinates of k are in the reciprocal axes of the conventional cell."], "caution": "The crystal's structure or ground state is in some doubt; see the notes after the results.", "values": {"refractive_index_at_long_wavelengths": 2.11, "electronic_permittivity": 4.7, "refractive_index_at_589_nm": 1.25, "refractive_index_at_589_nm_by_polarisation": {"at 32° from c": 0.0, "at 53° from a": 1.63, "at 42° from b": 2.11}, "birefringence_at_long_wavelengths": 1.156, "birefringence_at_589_nm": 2.112, "abbe_number": null, "onset_of_direct_absorption_at_1_per_μm_eV": 1.89, "onset_above_band_gap_eV": 0.2, "onset_of_direct_absorption_at_10_per_μm_eV": 1.89, "direct_absorption_at_589_nm_per_μm": 0, "efficiency_of_an_ideal_solar_cell_0.5_μm_thick_by_direct_absorption_percent": 6.9}, "structure": {"cell": {"a": 6.138, "b": 7.636, "c": 15.049, "alpha": 93.8, "beta": 96.67, "gamma": 107.08}, "sites": [["C", "2i", 0.0016, 0.4523, 0.2549], ["C", "2i", 0.0158, 0.7904, 0.6159], ["C", "2i", 0.0832, 0.9361, 0.1501], ["C", "2i", 0.0903, 0.8318, 0.0721], ["C", "2i", 0.107, 0.1956, 0.3127], ["C", "2i", 0.1243, 0.5356, 0.6744], ["C", "2i", 0.1135, 0.3201, 0.2477], ["C", "2i", 0.1294, 0.6584, 0.6096], ["C", "2i", 0.2535, 0.3957, 0.6723], ["C", "2i", 0.2375, 0.0618, 0.31], ["C", "2i", 0.2517, 0.962, 0.2254], ["C", "2i", 0.2628, 0.7486, 0.0659], ["C", "2i", 0.2683, 0.6351, 0.9814], ["C", "2i", 0.3428, 0.0311, 0.3883], ["C", "2i", 0.398, 0.4014, 0.5966], ["C", "2i", 0.4282, 0.8812, 0.2186], ["C", "2i", 0.4325, 0.7765, 0.1404], ["C", "2i", 0.4405, 0.7404, 0.9235], ["C", "2i", 0.444, 0.0096, 0.4621], ["H", "2i", 0.0118, 0.5496, 0.2049], ["H", "2i", 0.0245, 0.8862, 0.5653], ["H", "2i", 0.042, 0.1871, 0.9853], ["H", "2i", 0.0566, 0.005, 0.8462], ["H", "2i", 0.1298, 0.2579, 0.6704], ["H", "2i", 0.0967, 0.5886, 0.942], ["H", "2i", 0.2119, 0.3152, 0.1926], ["H", "2i", 0.2249, 0.6533, 0.5538], ["H", "2i", 0.2912, 0.3666, 0.5309], ["H", "2i", 0.311, 0.511, 0.999], ["H", "2i", 0.3653, 0.4171, 0.737], ["H", "2i", 0.3965, 0.8609, 0.9019], ["H", "2i", 0.3859, 0.2108, 0.0391], ["H", "2i", 0.4421, 0.6535, 0.8631], ["H", "2i", 0.4295, 0.2849, 0.8634], ["H", "2i", 0.4379, 0.0975, 0.7245], ["H", "2i", 0.4961, 0.3037, 0.6035], ["H", "2i", 0.479, 0.4621, 0.4026]], "relaxed_in": "r²SCAN+rVV10", "starting_structure": "a measured one from the Crystallography Open Database"}, "ground_state": {"method": "r²SCAN+rVV10", "program": "dft", "energy_above_hull_meV_per_atom": 170, "magnetic_order": "none"}, "notes_on_the_results": {"notes": ["Every transition is moved up by 0.40 eV, which makes the least direct gap 1.89 eV, as in HSE06. The band gap in HSE06 is 1.70 eV, and without phonons nothing is absorbed between the two.", "The transition across r²SCAN+rVV10's least direct gap, at the zone-boundary point k = (−0.5, 0.5, 0.5), is allowed: its Kane energy 2|p|²/m is 1.56 eV, as a mean over polarisations.", "Some polarisation reaches 1 per μm at 1.89 eV, but from 2.06 to 2.96 eV none does, and only at 3.54 eV do they all. The first polarisation lies at 31° from c and the last at 29° from a, 57° apart. In between, the strongest absorption falls back to 0.00 per μm, at 2.16 eV.", "Up to 9 eV, the mean ε₂, smoothed by 0.1 eV, has 5 peaks, of which the lowest in energy and the most prominent are 16 at 1.9 eV, 2.1 at 3.4 eV, 3.4 at 4.5 eV and 4.5 at 5.7 eV.", "Light of 589 nm lies above the direct gap, so the index there is the real part of a complex one, which we haven't tested and which can change fast with the wavelength. The mean index doesn't rise from 656 nm to 486, where it is 4.92 and 1.30, so it has no Abbe number.", "The mean indices, the absorption, its onsets and the efficiency are from n and k averaged over the three principal polarisations, whose permittivities are the eigenvalues of the complex tensor. The electronic permittivity is the mean of those eigenvalues in the static limit, and so needn't be the mean index squared. At 589 nm the three polarisations have indices of 0.00, 1.63 and 2.11, and coefficients 4πk/λ of 93, under 0.01 and under 0.01 per μm. The onsets that are given for single polarisations are for linear ones, which needn't be these. Where the polarisations differ much, a real film or powder can be far from their mean, depending on its grains' size and orientation. For the first polarisation, ε₁ is negative, with next to no ε₂, so no transition absorbs that light and it is reflected. The index, which is the real part of a complex one, is then nearly zero. The coefficient only says how fast the light dies away inside the crystal, and counts as zero in the mean. Strong transitions at lower photon energies push at least one polarisation's ε₁ near or below zero there. Local fields and those transitions' lifetimes would move and weaken that resonance, so the values at this wavelength are only rough.", "Sunlight (AM1.5G) offers 22.5 mA/cm² above the band gap of 1.70 eV, of which a film 500 nm thick on a mirror, with no reflection at its front, absorbs 5.5 by direct transitions. With only the radiative loss of a perfect absorber with that gap, a film's efficiency would be 6.9%.", "At photon energies where a polarisation has a negative ε₁ and an ε₂ under 0.05, it reflects light and hardly absorbs it, so its k counts as zero in the absorption, the onsets and the efficiency. That holds for a uniform film, and for these smeared lines, which have no far tails. Lines with tails could absorb much of that light, and so could a film of very fine grains, unless all three ε₁ are negative. Counting that k would raise the efficiency from 6.9 to 19.3%. Part of the solar current comes from photon energies at which a polarisation has a negative ε₁, and a flat face would reflect over 90% of its light. Leaving those k out would lower the efficiency from 6.9 to 4.7%.", "The remaining notes are on the crystal's structure and ground state.", "In our tests on crystals of molecules, so narrow a gap in r²SCAN+rVV10 was typically 25 to 40% narrower than HSE06's, which may itself be too narrow."]}, "run_times": {"this_property": ["HSE06 single point with band energies (74 atoms, 18 k-points, bands at 8 k-points): 31 s on 32 vCPUs (AMD EPYC).", "r²SCAN+rVV10 single point with independent-particle optics (74 atoms, 30 k-points, 262 bands, k·p interpolation between the k-points): 2.1 min on 16 vCPUs (Intel Xeon).", "r²SCAN+rVV10 single point with independent-particle optics (74 atoms, 30 k-points, 1 k-point for the optics, 87 empty bands): 23 s on 16 vCPUs (AMD EPYC).", "Together these used 57 vCPU-minutes."]}}